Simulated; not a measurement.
{"material": "amorphous SiO₂/largely crystalline HfO₂ with an oxide layer of 50% Sr and 50% Y", "family": "dipole layers between amorphous silica and largely crystalline hafnia", "design": {"dopant": "Sr", "codopant": "Y", "share": 50}, "added_cations_1e14_per_cm2": {"Sr": 3.63, "Y": 3.63}, "method": "Learned potentials made this structure. NEP89 quenched the two films, and PET-MAD relaxed them, and then, with every mass set to 25 u, melted the middle of the stack at 5000 K, held it at 3200 K for 4.5 ps, cooled it to 1400 K in 9 ps and then to 100 K, and relaxed it. r²SCAN at 500 eV (PAW, Γ point, dipole correction) then relaxed it for up to 12 steps, towards 0.12 eV/Å. Atoms tagged 0 stayed where the potentials put them, and those tagged 2 moved as one body. The undoped stacks' and crystalline oxides' values were calculated beforehand in the DFT code, with the same PAW files. A threshold shift is the vacuum step of a blank, which is the same stack with a layer of HfO₂, less this stack's.", "check_against_measurements": "This method missed its check: for six elements, differences between mean shifts were 0.32 V off, where 0.25 was allowed and predicting no change gives 0.44. That supports a large change's direction, and not its size. The other quantities are unchecked. Measured with Sr alone, in other stacks: the most negative of five caps of unknown dose (Kirsch et al., Applied Physics Letters, 2008), whose shifts were 0.25 to 0.6 V in size (Sivasubramani et al., VLSI Symposium 2007). Measured with Y alone, in other stacks: −0.14 V for 0.1 nm of its oxide, and −0.22 V for 0.7 nm (Zheng et al., IEEE Transactions on Electron Devices, 2022).", "limits": "There is no silicon channel, gate metal or fixed charge, and the layer was put at the interface by hand. The potentials have no explicit long-range electrostatics. PET-MAD's energies favour large dipoles more than r²SCAN's do, so it probably exaggerates differences between layers. The slab's free faces can set its gap. The melt's height is fixed by an assumed volume for each oxide, which the added thickness mostly repeats.", "note": "This is one small glass. Its step scatters from glass to glass by 0.6 to 1.2 V, depending on the layer, so only the mean of many is a prediction. A state's shares are as the DFT code divides it among the atoms, and another division would give other shares.", "zero_of_the_shifts": "The blank only adds HfO₂ to HfO₂, which should shift nothing, yet its vacuum step lies 0.26 ± 0.05 V from that of the stack with no layer, for an unknown cause. So the zero of these shifts is unsure by about that much, and those from the blank were mostly more negative than the measured ones.", "threshold_shift_of_all_cells_V": {"mean": -0.611, "standard_error": 0.078, "cells": 128, "mean_from_the_stack_with_no_layer": -0.346}, "r2SCAN": {"vacuum_step_hafnia_less_silica_eV": 0.09, "slab_gap_eV": 4.483, "highest_filled_state_shares": {"Si": 0.0, "O": 0.95, "Hf": 0.05, "Y": 0.0, "Sr": 0.0}, "lowest_empty_state_shares": {"Si": 0.01, "O": 0.5, "Hf": 0.43, "Y": 0.02, "Sr": 0.03}, "threshold_shift_V": -0.486, "largest_force_left_eV_per_angstrom": 0.113, "dopants": {"Sr": {"effective_coordination_number": 5.47, "oxygen_bond_angstrom": 2.499, "share_of_its_oxygens_on_Si": 0.33, "share_of_its_oxygens_on_Hf": 0.67}, "Y": {"effective_coordination_number": 5.52, "oxygen_bond_angstrom": 2.279, "share_of_its_oxygens_on_Si": 0.52, "share_of_its_oxygens_on_Hf": 0.48}}, "Si_O_Si_bridges": 45, "oxygens_on_one_Si": 7, "O_O_bonds": 0}, "structure_from_the_learned_potentials": {"cell_angstrom": [10.5, 10.5, 30.0], "elements": "Si O O Si Si Si Si O O Si Si O Si O O O O O O Si O O Si O O O O Si O Si O Si O O O O O O Si O O O Si O Si O Si Si O Si O Si Si O O Si O O O O O O O Si O Si O O O O O O O O O O Hf O O O O O O Hf Hf O Hf Hf Hf Hf O Hf O O Hf Hf Hf O O O O O O Hf Hf O O O O O O O Hf O O Hf O O O O O Hf O Hf O O O O O O O Hf O Hf O Hf Hf O O O Hf O Hf Hf O Y O O Y O O Y Y Sr O O Sr Sr O O Sr O", "tags": "111001111100101010001101100110101000101010111000011100101001101101110101111211211211111112111211211121221121112122111221211122121221121121112211111111111111111111", "positions_angstrom": [[0.352, 0.514, 13.218], [4.823, 7.276, 10.456], [2.894, 8.685, 11.785], [3.596, 3.694, 6.676], [5.059, 10.08, 8.496], [7.401, 5.867, 13.172], [3.945, 6.054, 11.052], [9.5, 0.073, 12.355], [9.265, 3.28, 12.975], [1.411, 8.328, 12.398], [6.963, 6.134, 8.264], [6.933, 4.547, 8.554], [9.466, 9.505, 11.047], [4.485, 0.013, 5.286], [7.085, 1.775, 13.056], [4.47, 0.942, 7.8], [1.312, 1.41, 12.248], [0.477, 1.61, 7.943], [4.698, 9.013, 7.348], [1.615, 8.083, 7.135], [3.94, 6.067, 12.682], [10.398, 5.883, 9.389], [4.222, 6.594, 6.629], [0.597, 4.635, 11.651], [7.846, 3.408, 10.857], [10.227, 4.294, 7.286], [6.672, 10.283, 8.663], [4.09, 9.716, 11.416], [3.821, 0.604, 12.21], [5.058, 1.201, 6.283], [7.832, 4.592, 19.915], [3.952, 9.093, 5.885], [9.835, 10.369, 9.734], [4.401, 7.62, 5.348], [2.312, 8.982, 5.926], [0.42, 6.954, 7.063], [1.392, 7.03, 13.285], [8.428, 6.353, 7.561], [4.315, 3.35, 9.762], [5.656, 6.439, 7.372], [0.199, 8.466, 11.307], [4.059, 3.789, 8.224], [2.868, 1.953, 12.119], [3.199, 2.549, 10.637], [7.123, 3.195, 9.432], [4.502, 2.638, 5.832], [7.608, 0.792, 7.764], [0.862, 3.185, 7.76], [8.03, 2.126, 8.635], [6.403, 7.82, 10.883], [1.162, 9.589, 13.459], [1.087, 5.073, 10.154], [9.959, 5.845, 7.802], [2.048, 3.235, 6.66], [7.945, 8.913, 11.232], [10.395, 0.1, 8.197], [7.085, 7.162, 9.539], [1.39, 3.783, 9.187], [3.802, 5.15, 6.028], [4.204, 9.921, 9.831], [5.253, 9.704, 14.442], [8.996, 0.065, 7.335], [4.68, 4.688, 10.586], [7.74, 3.08, 12.437], [0.916, 9.347, 7.936], [10.058, 4.702, 12.887], [5.696, 2.495, 9.753], [5.593, 9.129, 11.822], [6.688, 1.162, 6.448], [2.421, 5.968, 10.426], [2.917, 7.122, 7.544], [6.612, 6.88, 12.206], [2.936, 10.062, 16.728], [0.411, 9.397, 17.563], [6.708, 1.678, 19.904], [6.959, 0.251, 24.714], [10.198, 4.878, 16.365], [8.313, 8.949, 18.086], [8.889, 6.028, 23.074], [3.901, 5.43, 20.211], [0.766, 1.49, 17.652], [10.153, 3.987, 22.333], [8.248, 9.624, 15.097], [8.339, 3.202, 18.594], [4.145, 6.293, 17.035], [5.116, 1.44, 16.446], [1.794, 0.082, 18.588], [5.905, 5.04, 19.871], [0.317, 2.329, 21.25], [5.486, 5.828, 23.584], [9.288, 7.573, 20.916], [5.878, 2.181, 21.772], [5.787, 6.277, 18.374], [3.799, 9.419, 23.542], [7.667, 10.362, 19.474], [10.498, 5.92, 21.732], [7.825, 7.606, 22.368], [4.678, 3.032, 20.31], [6.131, 3.571, 18.113], [3.63, 7.804, 21.14], [6.871, 4.829, 24.558], [1.572, 3.888, 16.19], [0.591, 7.528, 22.838], [5.719, 9.87, 23.524], [2.436, 6.721, 19.694], [6.722, 8.687, 20.494], [7.633, 2.694, 22.624], [6.344, 6.16, 21.715], [10.072, 6.767, 17.04], [0.466, 6.244, 19.746], [2.211, 2.491, 22.459], [10.254, 3.963, 18.149], [2.963, 0.562, 22.286], [6.284, 7.898, 23.694], [9.38, 2.226, 19.974], [1.7, 3.401, 18.191], [3.112, 7.003, 15.374], [6.604, 0.283, 21.906], [4.845, 4.114, 22.56], [5.609, 10.17, 18.399], [3.732, 6.559, 24.086], [3.134, 4.029, 21.534], [3.581, 7.94, 18.504], [10.035, 8.063, 18.905], [8.767, 9.285, 22.985], [10.111, 0.819, 22.429], [7.994, 1.252, 17.792], [9.123, 2.415, 24.663], [2.536, 5.473, 18.031], [2.059, 5.654, 22.051], [4.679, 1.305, 23.11], [5.179, 1.878, 18.504], [3.14, 1.906, 18.294], [8.401, 0.943, 23.544], [9.513, 9.94, 20.03], [10.423, 9.356, 21.759], [8.525, 4.07, 23.759], [1.602, 3.638, 20.176], [1.279, 8.657, 19.851], [4.056, 0.024, 20.624], [2.682, 7.686, 22.842], [1.677, 9.618, 22.59], [4.872, 9.904, 16.411], [4.838, 8.865, 19.884], [8.36, 4.219, 16.493], [4.97, 7.52, 14.112], [4.414, 4.845, 15.702], [1.531, 0.801, 20.487], [2.596, 5.109, 14.194], [0.255, 4.907, 14.325], [6.871, 4.323, 13.1], [7.222, 10.151, 13.336], [9.392, 0.217, 16.537], [2.488, 1.72, 15.514], [0.13, 1.037, 14.713], [5.318, 7.897, 16.323], [6.274, 3.399, 15.478], [7.545, 7.121, 16.773], [8.951, 5.887, 12.732], [3.081, 2.957, 13.364], [1.178, 8.259, 15.57], [6.932, 6.418, 14.591]]}, "structure_after_r2SCAN": {"cell_angstrom": [10.5, 10.5, 30.0], "elements": "Si O O Si Si Si Si O O Si Si O Si O O O O O O Si O O Si O O O O Si O Si O Si O O O O O O Si O O O Si O Si O Si Si O Si O Si Si O O Si O O O O O O O Si O Si O O O O O O O O O O Hf O O O O O O Hf Hf O Hf Hf Hf Hf O Hf O O Hf Hf Hf O O O O O O Hf Hf O O O O O O O Hf O O Hf O O O O O Hf O Hf O O O O O O O Hf O Hf O Hf Hf O O O Hf O Hf Hf O Y O O Y O O Y Y Sr O O Sr Sr O O Sr O", "tags": "111001111100101010001101100110101000101010111000011100101001101101110101111211211211111112111211211121221121112122111221211122121221121121112211111111111111111111", "positions_angstrom": [[0.458, 0.46, 13.186], [4.887, 7.232, 10.428], [2.993, 8.636, 11.784], [3.596, 3.694, 6.676], [5.059, 10.08, 8.496], [7.57, 5.85, 13.109], [3.992, 6.026, 11.022], [9.602, 0.029, 12.336], [9.397, 3.236, 12.901], [1.502, 8.278, 12.373], [6.963, 6.134, 8.264], [6.933, 4.547, 8.554], [9.556, 9.464, 11.035], [4.485, 0.013, 5.286], [7.2, 1.754, 13.04], [4.47, 0.942, 7.8], [1.407, 1.324, 12.181], [0.477, 1.61, 7.943], [4.698, 9.013, 7.348], [1.615, 8.083, 7.135], [4.014, 6.024, 12.643], [10.423, 5.888, 9.384], [4.222, 6.594, 6.629], [0.737, 4.602, 11.622], [7.89, 3.415, 10.836], [10.227, 4.294, 7.286], [6.672, 10.283, 8.663], [4.17, 9.67, 11.399], [3.927, 0.56, 12.193], [5.058, 1.201, 6.283], [8.109, 4.45, 19.845], [3.952, 9.093, 5.885], [9.866, 10.363, 9.731], [4.401, 7.62, 5.348], [2.312, 8.982, 5.926], [0.42, 6.954, 7.063], [1.491, 6.973, 13.244], [8.428, 6.353, 7.561], [4.34, 3.314, 9.744], [5.656, 6.439, 7.372], [0.312, 8.446, 11.26], [4.059, 3.789, 8.224], [2.948, 1.886, 12.067], [3.229, 2.476, 10.578], [7.139, 3.2, 9.432], [4.502, 2.638, 5.832], [7.608, 0.792, 7.764], [0.862, 3.185, 7.76], [8.03, 2.126, 8.635], [6.463, 7.785, 10.861], [1.252, 9.531, 13.441], [1.14, 5.091, 10.125], [9.959, 5.845, 7.802], [2.048, 3.235, 6.66], [8.053, 8.855, 11.224], [10.395, 0.1, 8.197], [7.128, 7.194, 9.492], [1.39, 3.783, 9.187], [3.802, 5.15, 6.028], [4.195, 9.896, 9.813], [5.392, 9.582, 14.35], [8.996, 0.065, 7.335], [4.701, 4.64, 10.576], [7.855, 3.056, 12.412], [0.916, 9.347, 7.936], [10.201, 4.655, 12.851], [5.724, 2.472, 9.736], [5.697, 9.106, 11.726], [6.688, 1.162, 6.448], [2.48, 5.983, 10.359], [2.917, 7.122, 7.544], [6.709, 6.798, 12.134], [3.185, 9.932, 16.662], [0.656, 9.278, 17.492], [6.993, 1.555, 19.822], [7.259, 0.105, 24.622], [10.422, 4.754, 16.322], [8.58, 8.836, 18.001], [9.189, 5.881, 22.982], [4.187, 5.263, 20.107], [1.032, 1.362, 17.549], [10.453, 3.841, 22.24], [8.379, 9.615, 15.024], [8.6, 3.056, 18.535], [4.395, 6.17, 16.967], [5.356, 1.316, 16.371], [2.046, -0.048, 18.5], [6.181, 4.909, 19.79], [0.605, 2.184, 21.167], [5.786, 5.681, 23.491], [9.576, 7.43, 20.827], [6.172, 2.048, 21.694], [6.056, 6.146, 18.29], [4.099, 9.272, 23.45], [7.941, 10.223, 19.416], [10.792, 5.778, 21.651], [8.125, 7.459, 22.275], [4.929, 2.852, 20.244], [6.374, 3.43, 18.05], [3.932, 7.642, 21.047], [7.171, 4.682, 24.465], [1.82, 3.778, 16.097], [0.891, 7.382, 22.745], [6.019, 9.724, 23.431], [2.712, 6.558, 19.622], [6.996, 8.544, 20.396], [7.933, 2.548, 22.532], [6.63, 6.02, 21.615], [10.311, 6.644, 16.981], [0.745, 6.102, 19.657], [2.511, 2.344, 22.366], [10.512, 3.808, 18.072], [3.263, 0.416, 22.194], [6.584, 7.752, 23.602], [9.661, 2.075, 19.893], [1.962, 3.271, 18.105], [3.302, 6.884, 15.344], [6.904, 0.137, 21.814], [5.145, 3.968, 22.468], [5.874, 10.034, 18.311], [4.032, 6.412, 23.993], [3.428, 3.875, 21.453], [3.84, 7.781, 18.426], [10.304, 7.928, 18.833], [9.067, 9.138, 22.893], [10.411, 0.673, 22.337], [8.233, 1.135, 17.71], [9.424, 2.268, 24.571], [2.81, 5.314, 17.957], [2.36, 5.507, 21.959], [4.979, 1.158, 23.018], [5.436, 1.732, 18.449], [3.398, 1.784, 18.209], [8.701, 0.797, 23.452], [9.788, 9.798, 19.95], [10.727, 9.217, 21.673], [8.825, 3.924, 23.666], [1.885, 3.497, 20.087], [1.557, 8.514, 19.759], [4.352, -0.127, 20.527], [2.982, 7.54, 22.749], [1.978, 9.471, 22.498], [5.115, 9.797, 16.336], [5.116, 8.708, 19.782], [8.581, 4.14, 16.441], [5.132, 7.398, 14.081], [4.675, 4.774, 15.579], [1.81, 0.65, 20.403], [2.765, 4.99, 14.181], [0.412, 4.82, 14.281], [7.03, 4.309, 13.102], [7.34, 10.112, 13.285], [9.607, 0.09, 16.483], [2.688, 1.573, 15.434], [0.276, 1.013, 14.668], [5.543, 7.788, 16.256], [6.505, 3.267, 15.448], [7.777, 7.004, 16.724], [9.114, 5.853, 12.654], [3.178, 2.887, 13.303], [1.383, 8.128, 15.518], [7.167, 6.453, 14.518]]}, "run_times": ["melt and quench of 2 cells with the learned potential PET-MAD, 64 runs (162 atoms): 1,998 to 7,492 s each on 4 vCPUs (AMD EPYC, Intel Xeon).", "r²SCAN relaxation, 128 runs (162 atoms): 122 to 1,138 s each on 16 vCPUs (AMD EPYC, Intel Xeon).", "HSE06 single point, 4 runs (162 atoms): 464 to 1,174 s each on 16 vCPUs (AMD EPYC, Intel Xeon)."]}